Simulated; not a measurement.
{"film": "amorphous Sc₂O₃", "guest": "Li", "charge": "+1", "method": "Plane-wave PAW DFT in our DFT code, at Γ, in fixed periodic cells with one added atom of the guest. Many starts were proposed by a learned potential, and r²SCAN found every structure here, with a cutoff of 330 eV, coarse grids and a held total spin. Energies are single points at those structures, with a free spin and the program's search for lower electronic states, in r²SCAN, r²SCAN+rVV10 and PBEsol at 570 eV, and in HSE06 and DD-PBE0 at 510 eV. (The cutoffs are smooth, and the program's warnings quote their upper ends, 10% higher.) Another method may prefer another site, spin or path than r²SCAN's. DD-PBE0 is PBE0 with 1/ε∞ of exact exchange, here 0.23. A full shell with a wide gap was tested for a magnetic state only in r²SCAN. There is no spin–orbit coupling, and no thermal or zero-point term. A cell's highest filled and lowest empty Kohn–Sham levels are given where they lie at the guest, shifted for its images, which can put them outside the gap.", "cells": "The film is modelled by 6 periodic cells, with no surface, which were chosen from 11 for a low energy and a wide gap. First the learned potential PET-MAD-S 1.6 quenched them from the melt at a median rate of about 300 K/ps, with springs to keep hot anions from pairing. r²SCAN, in an earlier build of our DFT code, then aged each by keeping whichever of over 100 local disturbances lowered it, and r²SCAN+rVV10 relaxed it to zero stress. This record uses 2 of them.", "check_against_measurements": "This film and charge haven't been checked. In the method's main check, which it missed, singly charged ions' barriers in SiO₂ and As₂Se₃ were about a quarter too low. Six looser comparisons were from 56% too low to 31% too high, and four disputed or doubtful measurements were missed by factors of 2 to 9.", "known_errors": "Cells' barriers scatter by a median 21% of their mean. A missed chain leaves a barrier too high, and a missed site too low. Searched twice as hard from another seed, 11 barriers under 2.8 eV moved by a mean of 7% (37% at worst). Higher ones are usually too high: 11 moved by a mean of 12% (39% at worst), mostly downwards. The RPA, at r²SCAN's structures, differed from 113 full shells' barriers by a mean of 4%, and VASP's r²SCAN from 14 barriers by 1%. In cells four times as large, 9 barriers at charge +1 moved by a mean of 1.4%, and 3 other saddles weren't found again. Real films have rarer and deeper traps, and other defects, than a few small cells do.", "film_alone": {"atoms_in_a_cell": {"O": 63, "Sc": 42}, "density_g_per_cm3": 3.88, "r²SCAN_permittivity_at_Γ_as_a_median_of_three_cells": {"static": 20.17, "optical": 4.29}, "gap_at_Γ_eV": {"r²SCAN": 4.35, "r²SCAN+rVV10": 4.34, "PBEsol": 3.83, "HSE06": 5.58, "DD-PBE0": 6.14}}, "definitions": "A cell's barrier is the highest top on the lowest chain of hops found that takes the guest from its lowest site to a site at least 10 Å away, and counts from the lowest site. The search, in r²SCAN, pulled the guest from the low sites in many directions, ran elastic bands between some of them, converged the saddles that mattered, and relaxed to both sides of each. The other methods were run only at the first site and r²SCAN's one or two highest tops, so they can miss their own highest. It's that atom's own barrier, with no field and no other defect. The charge is the whole cell's, and the barrier has no correction for its images. The film's strain energy is that of its atoms as they stand, with the guest taken away, over the untouched film. Its lasting change compares the last site with the first, each emptied and relaxed. Two of the film's atoms count as bonded up to 0.33 Å over their covalent radii's sum, unless both are Si, Ge, B or P and they share two or more N, O or C neighbours. A bond is listed as broken or made only if their distance also changes by over 0.5 Å, and a metal's contacts with metals, Si or Ge aren't listed.", "this_charge's_mean_energy_over_the_stablest_at_mid-gap_eV": {"r²SCAN": 0.0, "HSE06": 0.0}, "mean_barrier_eV": {"r²SCAN": 1.31, "r²SCAN+rVV10": 1.31, "PBEsol": 1.18, "HSE06": 1.32, "DD-PBE0": 1.32}, "methods_spread_percent_of_r²SCAN's": 11, "methods_agree_on_the_cells'_order": true, "rates": {"about": "log₁₀ of the rate a second of such a move, from each method's mean barrier, with an assumed prefactor of 10¹³ a second, no field, and the film and the charge unchanged. An error of 0.2 eV is 1.5 powers of ten at 400 °C.", "100 °C": {"r²SCAN": -4.7, "r²SCAN+rVV10": -4.7, "PBEsol": -2.9, "HSE06": -4.8, "DD-PBE0": -4.8, "r²SCAN's_slowest_and_fastest_cells": [-6.1, -3.2]}, "400 °C": {"r²SCAN": 3.2, "r²SCAN+rVV10": 3.2, "PBEsol": 4.2, "HSE06": 3.1, "DD-PBE0": 3.1, "r²SCAN's_slowest_and_fastest_cells": [2.4, 4.0]}}, "by_cell": {"cell 1": {"search": "222 pulls and 30 bands met 46 sites and 11 converged saddles, in 5,207 force calls, of which the last 3,908 gained little or nothing.", "barrier_eV": {"r²SCAN": 1.42, "r²SCAN+rVV10": 1.42, "PBEsol": 1.22, "HSE06": 1.42, "DD-PBE0": 1.43, "r²SCAN in VASP 6.6.1": 1.42, "RPA on r²SCAN's orbitals, at Γ only, with a screening cutoff of 400 eV": 1.48}, "r²SCAN": {"lowest_site": {"film's_bonds_changed": {"broken": {"Sc–O": 1}, "made": {"Sc–O": 1}}, "neighbours_Å": "O 1.89, O 2.00, O 2.02, O 2.03", "guest's_Bader_charge_e": 0.89, "cell's_moment_μB": 0, "film's_strain_energy_eV": 0.91, "atoms_within_3.6_Å_of_the_guest_xyz": "O 0.59 0.47 -1.74; O 0.42 -1.94 -0.24; O 0.65 1.20 1.49; O -1.83 -0.20 0.86; Sc 2.04 -1.08 -1.42; Sc -0.55 0.25 2.78; Sc -1.27 -2.30 1.16; O -2.23 1.34 -1.27; Sc -0.38 2.29 -1.80; Sc -2.21 1.95 0.67; O 3.18 -0.30 0.21; Sc -3.05 -0.68 -0.90; O -0.71 3.18 0.00; O -1.83 -1.17 -2.50; Sc 2.68 0.49 2.02; Sc -0.66 -2.87 -1.75; Sc -0.19 -0.29 -3.45; O 1.46 -0.73 3.11; O -2.29 -2.65 -0.50"}, "highest_top": {"distance_from_the_lowest_site_Å": 3.7, "film's_bonds_changed_since_then": {"broken": {"Sc–O": 2}, "made": {"Sc–O": 2}}, "neighbours_Å": "O 1.79, O 1.86, O 2.04, O 2.39, Sc 2.51", "guest's_Bader_charge_e": 0.88, "cell's_moment_μB": 0, "film's_strain_energy_eV": 1.47, "atoms_within_3.6_Å_of_the_guest_xyz": "O -1.74 -0.29 -0.29; O 0.83 -0.52 -1.57; O 1.40 1.22 0.84; O -0.99 0.60 2.09; Sc 1.01 -0.32 2.27; Sc -1.87 1.70 0.60; Sc 2.53 0.23 -0.60; Sc -1.16 -1.36 -1.94; O 0.24 -2.08 1.71; O -0.68 2.29 -1.33; O 2.66 -1.26 1.05; Sc 0.50 1.19 -2.93; Sc 0.87 3.14 -0.19; O 2.05 1.86 -1.79; Sc -2.83 -1.70 0.57; O -0.68 3.23 1.21; O -1.20 0.10 -3.35"}, "hops": [{"top_eV": 1.42, "neighbours_at_the_top_Å": "O 1.79, O 1.86, O 2.04, O 2.39, Sc 2.51", "next_site_eV": 0.25, "neighbours_there_Å": "O 1.87, O 1.95, O 2.01, O 2.07", "guest_moves_Å": 5.1, "film's_largest_move_Å": 1.2, "lesser_sites_passed": 2}, {"top_eV": 1.1, "neighbours_at_the_top_Å": "O 1.81, O 1.99, O 2.27, O 2.38, O 2.38, Sc 2.54, Sc 2.62, Sc 2.71", "next_site_eV": 0.46, "neighbours_there_Å": "O 1.92, O 1.93, O 1.99, O 2.12", "guest_moves_Å": 4.5, "film's_largest_move_Å": 1.1, "lesser_sites_passed": 1}, {"top_eV": 1.15, "neighbours_at_the_top_Å": "O 1.87, O 1.91, O 2.33, O 2.34, O 2.40", "next_site_eV": 0.66, "neighbours_there_Å": "O 1.86, O 1.90, O 1.92, O 2.08", "guest_moves_Å": 2.8, "film's_largest_move_Å": 0.8}], "film's_bonds_changed_at_the_end": {"broken": {"Sc–O": 8}, "made": {"Sc–O": 9}}, "lasting_change_in_the_film_eV": 0.36}}, "cell 2": {"search": "246 pulls and 15 bands met 46 sites and 8 converged saddles, in 4,410 force calls, of which the last 3,643 gained little or nothing.", "barrier_eV": {"r²SCAN": 1.2, "r²SCAN+rVV10": 1.2, "PBEsol": 1.14, "HSE06": 1.22, "DD-PBE0": 1.22}, "r²SCAN": {"lowest_site": {"film's_bonds_changed": "none", "neighbours_Å": "O 1.78, O 1.89, O 1.90, O 2.13, Sc 2.48", "guest's_Bader_charge_e": 0.88, "cell's_moment_μB": 0, "film's_strain_energy_eV": 0.91, "atoms_within_3.6_Å_of_the_guest_xyz": "O -1.52 0.51 -0.76; O 1.37 0.98 -0.87; O 0.74 0.28 1.73; O -0.52 -2.06 0.13; Sc 0.91 -1.66 1.60; Sc -0.27 2.00 -1.74; Sc -2.20 -1.47 -0.98; Sc 2.27 1.41 0.90; O 2.23 -1.84 -0.03; Sc 0.85 -2.68 -1.51; Sc -0.45 1.66 2.76; O -0.96 -1.83 -2.51; O -2.09 0.46 2.59"}, "highest_top": {"distance_from_the_lowest_site_Å": 9.0, "film's_bonds_changed_since_then": "none", "neighbours_Å": "O 1.76, O 1.86, O 2.04, Sc 2.33, O 2.46", "guest's_Bader_charge_e": 0.87, "cell's_moment_μB": 0, "film's_strain_energy_eV": 1.16, "atoms_within_3.6_Å_of_the_guest_xyz": "O -1.24 1.12 0.55; O 1.59 0.96 -0.12; O 0.54 -1.77 0.87; Sc 2.05 -0.87 -0.70; O 0.49 -1.46 -1.92; Sc 0.46 2.45 0.83; Sc -2.63 -0.19 -0.07; O -0.64 1.20 -2.63; Sc -0.41 -2.92 -0.63; O -2.08 -1.84 -1.27; Sc -0.62 -1.62 2.58; O -2.32 -1.61 1.40; Sc -1.15 -0.73 -2.98"}, "hops": [{"top_eV": 1.14, "neighbours_at_the_top_Å": "O 1.76, O 1.81, O 2.42, Sc 2.43", "next_site_eV": 0.9, "neighbours_there_Å": "O 1.85, O 1.88, O 2.00, O 2.27, Sc 2.40, Sc 2.58", "guest_moves_Å": 3.1, "film's_largest_move_Å": 0.3}, {"top_eV": 1.16, "neighbours_at_the_top_Å": "O 1.89, O 2.03, O 2.16, O 2.37, Sc 2.41, Sc 2.49", "next_site_eV": 0.57, "neighbours_there_Å": "O 1.84, O 1.98, O 2.00, O 2.03, Sc 2.43, O 2.45, Sc 2.49", "guest_moves_Å": 2.6, "film's_largest_move_Å": 0.5}, {"top_eV": 0.77, "neighbours_at_the_top_Å": "O 1.73, O 1.82, O 1.86", "next_site_eV": 0.1, "neighbours_there_Å": "O 1.93, O 2.02, O 2.02, O 2.08", "guest_moves_Å": 3.6, "film's_largest_move_Å": 0.6, "lesser_sites_passed": 1}, {"top_eV": 1.2, "neighbours_at_the_top_Å": "O 1.76, O 1.86, O 2.04, Sc 2.33, O 2.46", "next_site_eV": 0.08, "neighbours_there_Å": "O 1.75, O 1.89, O 1.89, Sc 2.45", "guest_moves_Å": 3.6, "film's_largest_move_Å": 0.3}], "film's_bonds_changed_at_the_end": "none", "lasting_change_in_the_film_eV": 0.0}}}, "run_times": ["further relaxations at one charge, in r²SCAN at the searches' cutoff, in our DFT code, 2 runs (106 atoms): 709 to 1,031 s each on 8 vCPUs (AMD EPYC, Intel Xeon).", "a stretch of the search for hops, in r²SCAN at the searches' cutoff, in our DFT code, 2 runs (106 atoms): 4,317 to 5,473 s each on 16 vCPUs (AMD EPYC).", "bands that could complete a lower chain, in r²SCAN at the searches' cutoff, in our DFT code (106 atoms): 37 s on one H100.", "single points in r²SCAN, with the search for lower states, in our DFT code, 6 runs (105 to 106 atoms): 71 to 433 s each on 8 vCPUs (AMD EPYC, Intel Xeon).", "single points in r²SCAN, then r²SCAN+rVV10, then PBEsol, with the search for lower states, in our DFT code, 5 runs (106 atoms): 113 to 150 s each on 8 vCPUs (AMD EPYC, Intel Xeon).", "single points in HSE06, then DD-PBE0, with the search for lower states, in our DFT code, 5 runs (106 atoms): 14 to 19 s each on one H100.", "relaxations of the film with the guest taken out, in r²SCAN at the searches' cutoff, in our DFT code, 2 runs (105 atoms): 105 to 263 s each on 4 vCPUs (AMD EPYC).", "single point with r²SCAN, then the RPA, in our DFT code, 2 runs (106 atoms): 32 to 36 s each on one H100."]}